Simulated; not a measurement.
{"title": "Infrared bands before and after a step. First ligand exchange, on α-cristobalite SiO₂(101) with 4.9 single silanols per nm²: SiMe₃(NC₄H₈) binds at O–H and loses Me as CH₄", "sort": "first ligand exchange", "process": "Steps of this sort occur in an inhibitor's adsorption for area-selective deposition. These molecules and this surface are one of many combinations that were calculated for comparison, and need not be a working process.", "equation": "O–H* + SiMe₃(NC₄H₈) → O–SiMe₂(NC₄H₈)* + CH₄", "notation": "A star marks what is bound to the surface. Me is methyl and NC₄H₈ is pyrrolidino.", "surface": "α-cristobalite SiO₂(101) with 4.9 single silanols per nm²", "molecules": ["SiMe₃(NC₄H₈), trimethyl(pyrrolidino)silane", "CH₄, methane"], "series": [{"series": "on several surfaces: SiMe₃(NC₄H₈) binds at X–H and loses Me as CH₄", "what_changes": "the surface", "here": "α-cristobalite SiO₂(101) with 4.9 single silanols per nm²"}, {"series": "on α-cristobalite SiO₂(101) with 4.9 single silanols per nm²: a precursor of Si binds at O–H and loses Me as CH₄", "what_changes": "the rest of the precursor", "here": "SiMe₃(NC₄H₈)"}, {"series": "on α-cristobalite SiO₂(101) with 4.9 single silanols per nm²: SiMe₃(NC₄H₈) binds at O–H and loses L as HL", "what_changes": "which ligand L reacts", "here": "Me"}], "method": {"structures": "The slab was cut from the bulk crystal, with two sheets of tetrahedra. Its lowest layers are held at the bulk's places, and their cut bonds are capped with H. Its top was annealed with the learned potential PET-MAD-S 1.6, and r²SCAN+rVV10 then chose among several forms. The cell has r²SCAN+rVV10's own lattice constants. A learned potential (or in a few steps a rule) proposed the step's product, and r²SCAN+rVV10 in our DFT code relaxed it and the surface before the step. Lower forms may exist. The periodic cell is 12.86 by 12.86 Å at 99°, with about 10 Å of vacuum along z. For this record each method relaxed all but the 40 held atoms again, in that same cell, by our quasi-Newton optimiser on VASP's forces, to 0.015 eV/Å unless a doubt says otherwise.", "dft": "Plane-wave PAW DFT in VASP 6.6.1, with a cutoff of 520 eV, the Γ point alone, Gaussian smearing of 0.01 eV, a dipole correction, and no spin unless a note says so. A value is r²SCAN+rVV10's unless it names another method.", "vibrations": "Each method's force constants are from central differences of its forces, at ±0.03 Å, or ±0.015 Å for an H on C, N, O, F or another H. Only the atoms whose positions are listed move: the added and the reacting groups, some other groups whose bond to H the step stretches, shortens or turns, and some of the atoms that hold them. The others are held in place, and atoms that a translation of the slab relates share their constants.", "bands": "A band gathers nearby modes with one assignment, and gives their summed intensity and their mean wavenumber, weighted by the intensities of r²SCAN+rVV10's modes. Another method's modes, and those with every moving H replaced by D, are matched by overlap, and left out where that is poor. Modes under 300 cm⁻¹ aren't given, nor the slab's own, nor most that are dark because like groups move out of phase. A band's coupling is the kinetic energy that the held neighbours would have as free masses, as a share of its own. It's stated from 4%, where the band is less sure, and the band is left out from 8%, or from 30% for a ligand's own motion. Some that are given still lie among the slab's own phonons, and would mix with them.", "assignments": "Our code makes the assignments, by each bond's share of the potential energy and the bends' kinetic energies. Shares are rough for bends, and for bonds in a ring or a bridge, so a name with a share under half is unsure too. “On” lists a group's bonded neighbours, and a dash says nothing of a bond's order. Symmetric and antisymmetric compare a bridge's bonds to like atoms, and otherwise the like bonds of the atom that is named first. A skeletal bend changes the directions of the named atom's bonds to heavy atoms. Its share is scaled down above 1100 cm⁻¹, where such motion is mostly recoil. A group is called hydrogen-bonded if its H points towards a C, N, O or F within 2.2 Å, and weakly so within 2.6 Å. Those limits are 2.3 and 2.9 Å for a heavier chalcogen or halogen, and 1.8 and 2.05 Å for a hydride. A force constant is the Cartesian one between the bond's two atoms, along the bond, and not a valence one.", "intensities": "An intensity is the usual double-harmonic one, per mole of cells, for only the named directions of the field. The normal one is from the slope of the whole cell's dipole, so it includes the slab's screening, and is that for a field in the vacuum. That slope is found from the forces in fields of ±0.1 V/Å in PBEsol, and otherwise from the displacements. The in-plane one sums both directions, from PBEsol's Born charges by perturbation theory, with no dipole correction. These are rough on so few k-points, and what their sum misses zero by is taken off the slab's own heavy atoms. ", "anharmonicity": "“With anharmonicity” is an estimate for stretches of H, which takes each bond as a Morse oscillator whose exponent is from DFT's forces at ±0.06 Å, with one exponent for all of a carbon's H. It's rough for hydrogen-bonded groups."}, "known_errors": ["Against 27 measured bands of groups on oxides and nitrides, mostly as powders or films, r²SCAN+rVV10's wavenumbers (with anharmonicity for stretches of H, and otherwise harmonic) are a median 1.5% off, or 27 cm⁻¹, with 11 too high. 25 are within 6%, and the worst is 9% off. Of 24 differences of 20 cm⁻¹ or more between like bands, 19 have the right sign, and their median error is 60%. 2 more measured bands couldn't be matched with a calculated one. 1 hadn't finished, and couldn't turn the verdict. That missed our marks, which were a median of 2.5%, nine in ten within 6%, four signs in five, and differences to 50%.", "Intensities weren't checked on surfaces. In 21 measured bands of 8 small gases, r²SCAN+rVV10's are a median 18% off, and lie between 0.7 and 1.6 times the measured ones, which are themselves unsure by 10 to 20%.", "The former's intensities of over 10 km/mol changed by a median of under 1% (at most 87%).", "The former's intensities of over 10 km/mol changed by a median 3% (at most 25%).", "Wavenumbers are unscaled, and are for this one structure at rest, with its periodic images moving in phase. Overtones, Fermi resonances, line widths, temperature, other conformers and sites, and coupling to groups that are held are all left out."], "before_the_step": {"moving_atoms": "Si₄H₄O₄", "modes_given": "12 of 36", "bands": [{"assignment": "O–H stretch of weakly hydrogen-bonded OH on Si", "at": "O105 O106", "modes": 2, "harmonic_per_cm": {"r²SCAN+rVV10": 3773, "rev-vdW-DF2": 3622, "PBEsol": 3589}, "with_anharmonicity_per_cm": 3582, "harmonic_with_D_per_cm": 2748, "bond_Å": {"r²SCAN+rVV10": 0.964, "rev-vdW-DF2": 0.976, "PBEsol": 0.979}, "force_constant_eV_per_Å2": 48.9, "hydrogen_bond": "2.55 Å from H to O"}, {"assignment": "O–H stretch of weakly hydrogen-bonded OH on Si", "at": "O97 O98", "modes": 2, "harmonic_per_cm": {"r²SCAN+rVV10": 3697, "rev-vdW-DF2": 3539, "PBEsol": 3492}, "with_anharmonicity_per_cm": 3499, "harmonic_with_D_per_cm": 2693, "bond_Å": {"r²SCAN+rVV10": 0.968, "rev-vdW-DF2": 0.981, "PBEsol": 0.985}, "force_constant_eV_per_Å2": 47.1, "hydrogen_bond": "2.30 Å from H to O"}, {"assignment": "bend of OH on Si", "at": "O97 O98", "share_percent": 62, "mixed_with": "Si–O stretch of OH on Si (20%); motion of the slab's own bonds (17%)", "modes": 2, "harmonic_per_cm": {"r²SCAN+rVV10": 982, "rev-vdW-DF2": 976, "PBEsol": 991}}, {"assignment": "Si–O stretch of OH on Si", "at": "O97 O98 O105 O106", "share_percent": 55, "mixed_with": "bend of OH on Si (26%); motion of the slab's own bonds (19%)", "modes": 6, "harmonic_per_cm": {"r²SCAN+rVV10": 916, "rev-vdW-DF2": 895, "PBEsol": 906}, "range_per_cm": [890, 957], "by_field_per_cm": {"normal": 924, "in_plane": 911}, "harmonic_with_D_per_cm": 879, "bond_Å": {"r²SCAN+rVV10": 1.63, "rev-vdW-DF2": 1.645, "PBEsol": 1.641}, "force_constant_eV_per_Å2": 26.3}], "strongest_left_out_for_their_coupling": ["torsion of OH on Si"], "agreement": "rev-vdW-DF2's wavenumbers lie a mean 2.8% below r²SCAN+rVV10's, and it agrees on the order of 2 of 2 pairs of bands 20 to 200 cm⁻¹ apart. PBEsol's wavenumbers lie a mean 2.6% below r²SCAN+rVV10's, and it agrees on the order of 2 of 2 pairs of bands 20 to 200 cm⁻¹ apart."}, "after_the_step": {"moving_atoms": "Si₅C₆H₁₇NO₄", "modes_given": "61 of 99", "bands": [{"assignment": "O–H stretch of weakly hydrogen-bonded OH on Si", "at": "O97", "modes": 1, "harmonic_per_cm": {"r²SCAN+rVV10": 3709, "rev-vdW-DF2": 3559, "PBEsol": 3544}, "with_anharmonicity_per_cm": 3511, "harmonic_with_D_per_cm": 2702, "bond_Å": {"r²SCAN+rVV10": 0.967, "rev-vdW-DF2": 0.979, "PBEsol": 0.981}, "force_constant_eV_per_Å2": 47.4, "hydrogen_bond": "2.30 Å from H to O"}, {"assignment": "O–H stretch of hydrogen-bonded OH on Si", "at": "O106", "modes": 1, "harmonic_per_cm": {"r²SCAN+rVV10": 3550, "rev-vdW-DF2": 3372, "PBEsol": 3265}, "with_anharmonicity_per_cm": 3330, "harmonic_with_D_per_cm": 2588, "normal_intensity_km_per_mol": {"r²SCAN+rVV10": 1.3, "rev-vdW-DF2": 0.9, "PBEsol": 1.0}, "bond_Å": {"r²SCAN+rVV10": 0.976, "rev-vdW-DF2": 0.99, "PBEsol": 0.997}, "force_constant_eV_per_Å2": 43.9, "hydrogen_bond": "2.06 Å from H to O"}, {"assignment": "C–H stretch of CH₂ on C and N", "at": "C130", "share_percent": 77, "mixed_with": "antisymmetric C–H stretch of CH₂ on two C (23%)", "modes": 1, "harmonic_per_cm": {"r²SCAN+rVV10": 3115, "rev-vdW-DF2": 3034, "PBEsol": 3032}, "with_anharmonicity_per_cm": 2980, "harmonic_with_D_per_cm": 2307, "normal_intensity_km_per_mol": {"r²SCAN+rVV10": 7.7, "rev-vdW-DF2": 1.4, "PBEsol": 1.1}, "in_plane_intensity_km_per_mol": {"PBEsol": 2.4}, "bond_Å": {"r²SCAN+rVV10": 1.091, "rev-vdW-DF2": 1.099, "PBEsol": 1.102}, "force_constant_eV_per_Å2": 30.7}, {"assignment": "antisymmetric C–H stretch of CH₂ on two C", "at": "C126 C127", "modes": 2, "harmonic_per_cm": {"r²SCAN+rVV10": 3107, "rev-vdW-DF2": 3021, "PBEsol": 3040}, "range_per_cm": [3090, 3108], "with_anharmonicity_per_cm": 2976, "harmonic_with_D_per_cm": 2301, "normal_intensity_km_per_mol": {"r²SCAN+rVV10": 15, "rev-vdW-DF2": 20, "PBEsol": 12}, "in_plane_intensity_km_per_mol": {"PBEsol": 14}, "bond_Å": {"r²SCAN+rVV10": 1.091, "rev-vdW-DF2": 1.1, "PBEsol": 1.102}, "force_constant_eV_per_Å2": 30.2}, {"assignment": "antisymmetric C–H stretch of CH₃ on Si", "at": "C118 C122", "modes": 4, "harmonic_per_cm": {"r²SCAN+rVV10": 3103, "rev-vdW-DF2": 3017, "PBEsol": 3039}, "range_per_cm": [3097, 3106], "with_anharmonicity_per_cm": 2976, "harmonic_with_D_per_cm": 2295, "normal_intensity_km_per_mol": {"r²SCAN+rVV10": 8.6, "rev-vdW-DF2": 7.7, "PBEsol": 3.3}, "in_plane_intensity_km_per_mol": {"PBEsol": 9.1}, "bond_Å": {"r²SCAN+rVV10": 1.094, "rev-vdW-DF2": 1.103, "PBEsol": 1.104}, "force_constant_eV_per_Å2": 30.2}, {"assignment": "C–H stretch of CH₂ on C and N", "at": "C128", "modes": 1, "harmonic_per_cm": {"r²SCAN+rVV10": 3074, "rev-vdW-DF2": 2991, "PBEsol": 3009}, "with_anharmonicity_per_cm": 2944, "harmonic_with_D_per_cm": 2273, "normal_intensity_km_per_mol": {"r²SCAN+rVV10": 0.2, "rev-vdW-DF2": 0.2, "PBEsol": 0.2}, "in_plane_intensity_km_per_mol": {"PBEsol": 13}, "bond_Å": {"r²SCAN+rVV10": 1.093, "rev-vdW-DF2": 1.101, "PBEsol": 1.103}, "force_constant_eV_per_Å2": 29.9}, {"assignment": "symmetric C–H stretch of CH₂ on two C", "at": "C126 C127", "modes": 2, "harmonic_per_cm": {"r²SCAN+rVV10": 3055, "rev-vdW-DF2": 2973, "PBEsol": 2988}, "range_per_cm": [3049, 3058], "by_field_per_cm": {"normal": 3049, "in_plane": 3056}, "with_anharmonicity_per_cm": 2925, "harmonic_with_D_per_cm": 2225, "normal_intensity_km_per_mol": {"r²SCAN+rVV10": 6.4, "rev-vdW-DF2": 4.1, "PBEsol": 4.9}, "in_plane_intensity_km_per_mol": {"PBEsol": 38}, "bond_Å": {"r²SCAN+rVV10": 1.092, "rev-vdW-DF2": 1.101, "PBEsol": 1.102}, "force_constant_eV_per_Å2": 30.2}, {"assignment": "symmetric C–H stretch of CH₃ on Si", "at": "C118 C122", "modes": 2, "harmonic_per_cm": {"r²SCAN+rVV10": 3016, "rev-vdW-DF2": 2937, "PBEsol": 2949}, "with_anharmonicity_per_cm": 2890, "harmonic_with_D_per_cm": 2167, "normal_intensity_km_per_mol": {"r²SCAN+rVV10": 3.1, "rev-vdW-DF2": 3.2, "PBEsol": 3.2}, "in_plane_intensity_km_per_mol": {"PBEsol": 2.9}, "bond_Å": {"r²SCAN+rVV10": 1.094, "rev-vdW-DF2": 1.103, "PBEsol": 1.104}, "force_constant_eV_per_Å2": 30.1}, {"assignment": "C–H stretch of CH₂ on C and N", "at": "C128 C130", "modes": 2, "harmonic_per_cm": {"r²SCAN+rVV10": 2960, "rev-vdW-DF2": 2877, "PBEsol": 2896}, "range_per_cm": [2954, 2968], "by_field_per_cm": {"normal": 2957, "in_plane": 2964}, "with_anharmonicity_per_cm": 2828, "harmonic_with_D_per_cm": 2160, "normal_intensity_km_per_mol": {"r²SCAN+rVV10": 37, "rev-vdW-DF2": 37, "PBEsol": 30}, "in_plane_intensity_km_per_mol": {"PBEsol": 24}, "bond_Å": {"r²SCAN+rVV10": 1.101, "rev-vdW-DF2": 1.11, "PBEsol": 1.111}, "force_constant_eV_per_Å2": 27.6}, {"assignment": "O–H stretch of hydrogen-bonded OH on Si", "at": "O98", "modes": 1, "harmonic_per_cm": {"r²SCAN+rVV10": 2354, "rev-vdW-DF2": 2181, "PBEsol": 1808}, "harmonic_with_D_per_cm": 1740, "bond_Å": {"r²SCAN+rVV10": 1.039, "rev-vdW-DF2": 1.057, "PBEsol": 1.091}, "force_constant_eV_per_Å2": 20.9, "hydrogen_bond": "1.58 Å from H to N"}, {"assignment": "scissor of CH₂ on C and N", "at": "C128 C130", "share_percent": 64, "mixed_with": "scissor of CH₂ on two C (34%)", "modes": 3, "harmonic_per_cm": {"r²SCAN+rVV10": 1491, "rev-vdW-DF2": 1448, "PBEsol": 1425}, "range_per_cm": [1489, 1508], "harmonic_with_D_per_cm": 1082, "normal_intensity_km_per_mol": {"r²SCAN+rVV10": 1.0, "rev-vdW-DF2": 1.4, "PBEsol": 6.0}, "in_plane_intensity_km_per_mol": {"PBEsol": 25}}, {"assignment": "scissor of CH₂ on two C", "at": "C126 C127", "modes": 1, "harmonic_per_cm": {"r²SCAN+rVV10": 1475, "rev-vdW-DF2": 1434, "PBEsol": 1412}, "harmonic_with_D_per_cm": 1078, "normal_intensity_km_per_mol": {"r²SCAN+rVV10": 0.4, "rev-vdW-DF2": 0.3, "PBEsol": 0.1}, "in_plane_intensity_km_per_mol": {"PBEsol": 1.0}}, {"assignment": "antisymmetric deformation of CH₃ on Si", "at": "C118 C122", "modes": 4, "harmonic_per_cm": {"r²SCAN+rVV10": 1447, "rev-vdW-DF2": 1408, "PBEsol": 1383}, "range_per_cm": [1435, 1450], "harmonic_with_D_per_cm": 1044, "normal_intensity_km_per_mol": {"r²SCAN+rVV10": 6.1, "rev-vdW-DF2": 5.8, "PBEsol": 12}, "in_plane_intensity_km_per_mol": {"PBEsol": 8.4}}, {"assignment": "wag of CH₂ on C and N", "at": "C128 C130", "share_percent": 67, "modes": 2, "harmonic_per_cm": {"r²SCAN+rVV10": 1365, "rev-vdW-DF2": 1327, "PBEsol": 1307}, "range_per_cm": [1345, 1373], "normal_intensity_km_per_mol": {"r²SCAN+rVV10": 2.2, "rev-vdW-DF2": 5.0, "PBEsol": 39}, "in_plane_intensity_km_per_mol": {"PBEsol": 11}}, {"assignment": "twist of CH₂ on C and N", "at": "C128 C130", "share_percent": 56, "mixed_with": "wag of CH₂ on two C (28%)", "modes": 1, "harmonic_per_cm": {"r²SCAN+rVV10": 1325, "rev-vdW-DF2": 1284, "PBEsol": 1275}, "normal_intensity_km_per_mol": {"r²SCAN+rVV10": 2.5, "rev-vdW-DF2": 0.0, "PBEsol": 0.8}, "in_plane_intensity_km_per_mol": {"PBEsol": 1.7}}, {"assignment": "wag of CH₂ on two C", "at": "C126 C127", "share_percent": 51, "mixed_with": "wag of CH₂ on C and N (28%); bend of OH on Si (15%)", "modes": 1, "harmonic_per_cm": {"r²SCAN+rVV10": 1314, "rev-vdW-DF2": 1279, "PBEsol": 1260}, "normal_intensity_km_per_mol": {"r²SCAN+rVV10": 9.5, "rev-vdW-DF2": 0.5, "PBEsol": 0.2}, "in_plane_intensity_km_per_mol": {"PBEsol": 0.5}}, {"assignment": "bend of OH on Si", "at": "O98", "share_percent": 62, "mixed_with": "wag of CH₂ on C and N (16%)", "modes": 1, "harmonic_per_cm": {"r²SCAN+rVV10": 1306}}, {"assignment": "umbrella of CH₃ on Si", "at": "C118 C122", "modes": 2, "harmonic_per_cm": {"r²SCAN+rVV10": 1275, "rev-vdW-DF2": 1247, "PBEsol": 1222}, "range_per_cm": [1270, 1280], "harmonic_with_D_per_cm": 1013, "normal_intensity_km_per_mol": {"r²SCAN+rVV10": 22, "rev-vdW-DF2": 19, "PBEsol": 7.7}, "in_plane_intensity_km_per_mol": {"PBEsol": 69}}, {"assignment": "twist of CH₂ on two C", "at": "C126 C127", "share_percent": 53, "modes": 1, "harmonic_per_cm": {"r²SCAN+rVV10": 1264, "rev-vdW-DF2": 1223, "PBEsol": 1214}, "normal_intensity_km_per_mol": {"r²SCAN+rVV10": 0.5, "rev-vdW-DF2": 0.3, "PBEsol": 12}, "in_plane_intensity_km_per_mol": {"PBEsol": 9.3}}, {"assignment": "wag of CH₂ on two C", "at": "C126 C127", "share_percent": 31, "mixed_with": "twist of CH₂ on C and N (28%); rock of CH₂ on C and N (18%)", "modes": 1, "harmonic_per_cm": {"r²SCAN+rVV10": 1262, "rev-vdW-DF2": 1226, "PBEsol": 1217}, "normal_intensity_km_per_mol": {"r²SCAN+rVV10": 5.9, "rev-vdW-DF2": 5.0, "PBEsol": 11}, "in_plane_intensity_km_per_mol": {"PBEsol": 8.4}}, {"assignment": "twist of CH₂ on C and N", "at": "C128 C130", "share_percent": 62, "mixed_with": "twist of CH₂ on two C (16%)", "modes": 1, "harmonic_per_cm": {"r²SCAN+rVV10": 1229, "rev-vdW-DF2": 1191, "PBEsol": 1179}, "normal_intensity_km_per_mol": {"r²SCAN+rVV10": 1.3, "rev-vdW-DF2": 1.0, "PBEsol": 1.1}, "in_plane_intensity_km_per_mol": {"PBEsol": 3.5}}, {"assignment": "twist of CH₂ on two C", "at": "C126 C127", "share_percent": 33, "mixed_with": "rock of CH₂ on C and N (20%)", "modes": 1, "harmonic_per_cm": {"r²SCAN+rVV10": 1215, "rev-vdW-DF2": 1181}, "normal_intensity_km_per_mol": {"r²SCAN+rVV10": 0.3, "rev-vdW-DF2": 0.2}}, {"assignment": "antisymmetric Si–O stretch of O on two Si", "at": "O105", "share_percent": 74, "modes": 1, "harmonic_per_cm": {"r²SCAN+rVV10": 1123, "rev-vdW-DF2": 1079, "PBEsol": 1089}, "harmonic_with_D_per_cm": 1119, "bond_Å": {"r²SCAN+rVV10": 1.619, "rev-vdW-DF2": 1.633, "PBEsol": 1.63}, "force_constant_eV_per_Å2": 26.2}, {"assignment": "torsion of OH on Si", "at": "O98", "share_percent": 30, "mixed_with": "antisymmetric Si–O stretch of O on two Si (21%)", "modes": 1, "harmonic_per_cm": {"r²SCAN+rVV10": 1116, "rev-vdW-DF2": 1101}}, {"assignment": "rock of CH₂ on C and N", "at": "C128 C130", "share_percent": 44, "mixed_with": "rock of CH₂ on two C (28%)", "modes": 1, "harmonic_per_cm": {"r²SCAN+rVV10": 1107, "rev-vdW-DF2": 1075, "PBEsol": 1061}, "in_plane_intensity_km_per_mol": {"PBEsol": 1.8}}, {"assignment": "antisymmetric N–C stretch of CH₂ on C and N", "at": "C128 C130", "share_percent": 47, "mixed_with": "skeletal bend at CH₂ on two C (19%)", "modes": 1, "harmonic_per_cm": {"r²SCAN+rVV10": 1084, "rev-vdW-DF2": 1055, "PBEsol": 1073}, "bond_Å": {"r²SCAN+rVV10": 1.48, "rev-vdW-DF2": 1.486, "PBEsol": 1.48}, "force_constant_eV_per_Å2": 15.6}, {"assignment": "rock of CH₂ on C and N", "at": "C128 C130", "share_percent": 29, "mixed_with": "torsion of OH on Si (17%); C–C stretch of CH₂ on two C (16%)", "modes": 1, "harmonic_per_cm": {"r²SCAN+rVV10": 1059, "rev-vdW-DF2": 1034, "PBEsol": 1045}, "normal_intensity_km_per_mol": {"r²SCAN+rVV10": 0.1, "rev-vdW-DF2": 0.5, "PBEsol": 2.2}}, {"assignment": "bend of OH on Si", "at": "O106", "modes": 1, "harmonic_per_cm": {"r²SCAN+rVV10": 1050, "rev-vdW-DF2": 1048, "PBEsol": 1071}, "harmonic_with_D_per_cm": 798}, {"assignment": "C–C stretch of CH₂ on C and N", "at": "C128 C130", "share_percent": 20, "modes": 2, "harmonic_per_cm": {"r²SCAN+rVV10": 974, "rev-vdW-DF2": 950, "PBEsol": 958}, "range_per_cm": [962, 985], "bond_Å": {"r²SCAN+rVV10": 1.534, "rev-vdW-DF2": 1.539, "PBEsol": 1.532}, "force_constant_eV_per_Å2": 16.2}, {"assignment": "Si–O stretch of OH on Si", "at": "O97 O98", "share_percent": 59, "mixed_with": "motion of the slab's own bonds (19%)", "modes": 2, "harmonic_per_cm": {"r²SCAN+rVV10": 972, "rev-vdW-DF2": 954, "PBEsol": 964}, "range_per_cm": [969, 975], "harmonic_with_D_per_cm": 949, "bond_Å": {"r²SCAN+rVV10": 1.619, "rev-vdW-DF2": 1.631, "PBEsol": 1.626}, "force_constant_eV_per_Å2": 27.0}, {"assignment": "Si–O stretch of OH on Si", "at": "O97 O106", "share_percent": 65, "mixed_with": "motion of the slab's own bonds (16%)", "modes": 2, "harmonic_per_cm": {"r²SCAN+rVV10": 911, "rev-vdW-DF2": 884, "PBEsol": 896}, "range_per_cm": [906, 915], "harmonic_with_D_per_cm": 871, "bond_Å": {"r²SCAN+rVV10": 1.629, "rev-vdW-DF2": 1.643, "PBEsol": 1.639}, "force_constant_eV_per_Å2": 26.2}, {"assignment": "C–C stretch of CH₂ on two C", "at": "C127", "share_percent": 29, "mixed_with": "skeletal bend at CH₂ on two C (22%); C–C stretch of CH₂ on C and N (16%)", "modes": 1, "harmonic_per_cm": {"r²SCAN+rVV10": 909, "rev-vdW-DF2": 886, "PBEsol": 899}, "normal_intensity_km_per_mol": {"r²SCAN+rVV10": 0.0, "rev-vdW-DF2": 13, "PBEsol": 29}, "bond_Å": {"r²SCAN+rVV10": 1.546, "rev-vdW-DF2": 1.552, "PBEsol": 1.544}, "force_constant_eV_per_Å2": 15.1}, {"assignment": "rock of CH₃ on Si", "at": "C118 C122", "share_percent": 43, "modes": 4, "harmonic_per_cm": {"r²SCAN+rVV10": 849, "rev-vdW-DF2": 828, "PBEsol": 821}, "range_per_cm": [823, 865], "by_field_per_cm": {"normal": 860, "in_plane": 848}}, {"assignment": "antisymmetric Si–C stretch of CH₃ on Si", "at": "C118 C122", "share_percent": 55, "mixed_with": "rock of CH₃ on Si (20%); skeletal bend at Si on two C, N and O (19%)", "modes": 1, "harmonic_per_cm": {"r²SCAN+rVV10": 805, "rev-vdW-DF2": 788, "PBEsol": 790}, "normal_intensity_km_per_mol": {"r²SCAN+rVV10": 1.8, "rev-vdW-DF2": 1.7, "PBEsol": 2.2}, "bond_Å": {"r²SCAN+rVV10": 1.852, "rev-vdW-DF2": 1.863, "PBEsol": 1.857}, "force_constant_eV_per_Å2": 15.7}, {"assignment": "rock of CH₃ on Si", "at": "C118 C122", "share_percent": 45, "coupling_percent": 8, "modes": 3, "harmonic_per_cm": {"r²SCAN+rVV10": 710, "rev-vdW-DF2": 699, "PBEsol": 688}, "range_per_cm": [689, 744], "by_field_per_cm": {"normal": 721, "in_plane": 709}, "harmonic_with_D_per_cm": 557}, {"assignment": "symmetric Si–C stretch of CH₃ on Si", "at": "C118 C122", "share_percent": 47, "mixed_with": "symmetric Si–O stretch of O on two Si (17%); motion of the slab's own bonds (15%)", "coupling_percent": 7, "modes": 1, "harmonic_per_cm": {"r²SCAN+rVV10": 639, "rev-vdW-DF2": 618, "PBEsol": 619}, "bond_Å": {"r²SCAN+rVV10": 1.852, "rev-vdW-DF2": 1.863, "PBEsol": 1.857}, "force_constant_eV_per_Å2": 15.7}, {"assignment": "skeletal bend at Si on two C, N and O", "at": "Si113", "share_percent": 28, "mixed_with": "Si–N stretch of N on two C and Si (26%); skeletal bend at N on two C and Si (17%)", "coupling_percent": 7, "modes": 1, "harmonic_per_cm": {"r²SCAN+rVV10": 444, "rev-vdW-DF2": 428, "PBEsol": 436}, "harmonic_with_D_per_cm": 403}], "strongest_left_out_for_their_coupling": ["torsion of OH on Si", "skeletal bend at Si on two C, N and O", "symmetric Si–O stretch of O on two Si"], "agreement": "rev-vdW-DF2's wavenumbers lie a mean 2.9% below r²SCAN+rVV10's, and it agrees on the order of 144 of 144 pairs of bands 20 to 200 cm⁻¹ apart. PBEsol's wavenumbers lie a mean 3.4% below r²SCAN+rVV10's, and it agrees on the order of 119 of 121 pairs of bands 20 to 200 cm⁻¹ apart."}, "difference_spectrum": {"about": "r²SCAN+rVV10's harmonic spectrum of the moving groups alone, after the step less before, for a field along the normal, with Gaussian lines 20 cm⁻¹ wide at half height. These are its largest peaks above 1020 cm⁻¹ that come from the bands given, each as the km/mol of one line of the same height. A band that only shifts makes a loss beside a gain, though one of the two can be too low or too weak to be listed. Gases aren't included. Nor are any groups that were held, whose intensities can change by as much or more, as an adsorbate screens or turns them.", "peaks": [{"per_cm": 3773, "mostly": "O–H stretch of weakly hydrogen-bonded OH on Si"}, {"per_cm": 3696, "mostly": "O–H stretch of weakly hydrogen-bonded OH on Si"}, {"per_cm": 3108, "gain": 28, "mostly": "antisymmetric C–H stretch of CH₂ on two C"}, {"per_cm": 3049, "gain": 6.4, "mostly": "symmetric C–H stretch of CH₂ on two C"}, {"per_cm": 2955, "gain": 31, "mostly": "C–H stretch of CH₂ on C and N"}, {"per_cm": 2354, "mostly": "O–H stretch of hydrogen-bonded OH on Si"}, {"per_cm": 1448, "gain": 5.6, "mostly": "antisymmetric deformation of CH₃ on Si"}, {"per_cm": 1308, "mostly": "bend of OH on Si"}, {"per_cm": 1270, "mostly": "umbrella of CH₃ on Si"}, {"per_cm": 1120, "mostly": "antisymmetric Si–O stretch of O on two Si"}, {"per_cm": 1084, "mostly": "antisymmetric N–C stretch of CH₂ on C and N"}, {"per_cm": 1050, "mostly": "bend of OH on Si"}], "held_groups": "By PBEsol's forces in fields of ±0.1 V/Å, and with each bond as a local mode, the held bonds' stretches' summed normal intensity goes from 24 to 19 km/mol for 4 O–H."}, "run_times": ["r²SCAN+rVV10 relaxation in VASP, after a rough warm-up in PBEsol, 2 runs (112 to 133 atoms): 509 to 1,327 s each on 32 vCPUs (AMD EPYC).", "r²SCAN+rVV10 force constants and dipole derivatives by finite differences in VASP, after a rough warm-up in PBEsol, 15 runs (112 to 133 atoms): 931 to 9,733 s each on 32 vCPUs (AMD EPYC, Intel Xeon).", "rev-vdW-DF2 relaxation in VASP, after a rough warm-up in PBEsol, 2 runs (112 to 133 atoms): 1,349 to 2,207 s each on 16 vCPUs (AMD EPYC).", "rev-vdW-DF2 force constants and dipole derivatives by finite differences in VASP, after a rough warm-up in PBEsol, 11 runs (112 to 133 atoms): 891 to 9,053 s each on 16 vCPUs (AMD EPYC, Intel Xeon).", "PBEsol relaxation in VASP, after a rough warm-up in PBEsol, 2 runs (112 to 133 atoms): 649 to 1,540 s each on 16 vCPUs (AMD EPYC).", "PBEsol force constants and dipole derivatives by finite differences in VASP, after a rough warm-up in PBEsol, 11 runs (112 to 133 atoms): 567 to 3,918 s each on 16 vCPUs (AMD EPYC, Intel Xeon).", "PBEsol Born charges by perturbation theory in VASP, after a rough warm-up in PBEsol, 2 runs (112 to 133 atoms): 2,656 to 4,869 s each on 16 vCPUs (AMD EPYC, Intel Xeon).", "PBEsol forces in two fields along the normal in VASP, after a rough warm-up in PBEsol, 2 runs (112 to 133 atoms): 276 to 528 s each on 16 vCPUs (AMD EPYC)."]}